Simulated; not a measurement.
{"formula": "Bi2CuO3(SO4)", "space_group": "C2/c", "property": "electric field gradients and quadrupole couplings", "method": {"name": "r²SCAN+U (U = 3 eV on Cu)", "program": "dft", "known_error": "In our tests on 74 crystals, none a known magnet or with a U, 83 quadrupole couplings lay typically 10% from the measured ones, but small ones can be far off, and in four salts with nearly degenerate d orbitals Fe's Mössbauer splittings were mostly 1.6 to 3 times too large."}, "notes": ["The gradients are for atoms at rest. Vzz is the tensor's principal value of largest size. A coupling is the size of eQVzz/h, for the isotope's tabulated quadrupole moment Q (Stone, IAEA, INDC(NDS)-0833, 2021, and for Bi arXiv:2503.19488). A site's number counts its element's sites in the structure's order. The gradients are calculated with harder PAW data than usual, which can change the gradients at elements other than Bi by about a tenth.", "Spin–orbit coupling is left out, which can move the gradients at and beside Bi. In our tests it moved some heavy elements' by next to nothing, and Bi's in Bi₂Se₃ by over half.", "The gradients are those of the magnetic state, whose order, uneven filling of the orbitals or slight distortion can give a site a gradient or an asymmetry that the structure's symmetry forbids. Where it makes a site's atoms differ, the largest is given. An NQR line leaves out the hyperfine field of that order, which would split it.", "The remaining notes are on the crystal's structure and ground state.", "In our tests on ten oxides and oxychlorides of divalent Cu, the gap in r²SCAN with a U missed measured ones by 0.4 eV on average, and was from 1.0 too narrow to 0.4 too wide.", "r²SCAN+U can choose the wrong magnetic order, or give one to a crystal that really has none.", "Where Cu is beyond divalent, the gap and the moments can be false: r²SCAN with a U gave both to LaCuO₃, whose films are paramagnetic metals (Wang et al., arXiv:2504.07369, 2025)."], "caution": "Some of these results are doubtful; see the notes after them.", "values": {"sites": {"Bi1": {"Vzz_1e21_V_per_m2": -34.9, "asymmetry": 0.24, "Vzz_axis": "along c", "isotope": "209Bi", "quadrupole_coupling_size_MHz": 356, "highest_NQR_line_MHz": 59.1}, "Bi2": {"Vzz_1e21_V_per_m2": -25.8, "asymmetry": 0.7, "Vzz_axis": "at 49° to its shortest bond (to O)", "isotope": "209Bi", "quadrupole_coupling_size_MHz": 264, "highest_NQR_line_MHz": 42.1}, "Cu": {"Vzz_1e21_V_per_m2": -17.1, "asymmetry": 0.22, "isotope": "63Cu", "quadrupole_coupling_size_MHz": 90.9, "highest_NQR_line_MHz": 45.8}, "S": {"Vzz_1e21_V_per_m2": -0.97, "asymmetry": 0.93, "isotope": "33S", "quadrupole_coupling_size_MHz": 1.62, "highest_NQR_line_MHz": 0.921}, "O1": {"Vzz_1e21_V_per_m2": -3.84, "asymmetry": 0.11, "isotope": "17O", "quadrupole_coupling_size_MHz": 2.38, "highest_NQR_line_MHz": 0.711}, "O2": {"Vzz_1e21_V_per_m2": -3.82, "asymmetry": 0.13, "isotope": "17O", "quadrupole_coupling_size_MHz": 2.36, "highest_NQR_line_MHz": 0.706}, "O3": {"Vzz_1e21_V_per_m2": 12.7, "asymmetry": 0.08, "isotope": "17O", "quadrupole_coupling_size_MHz": 7.84, "highest_NQR_line_MHz": 2.35}, "O4": {"Vzz_1e21_V_per_m2": 12.7, "asymmetry": 0.16, "isotope": "17O", "quadrupole_coupling_size_MHz": 7.87, "highest_NQR_line_MHz": 2.35}, "O5": {"Vzz_1e21_V_per_m2": 13.0, "asymmetry": 0.03, "isotope": "17O", "quadrupole_coupling_size_MHz": 8.06, "highest_NQR_line_MHz": 2.42}, "O6": {"Vzz_1e21_V_per_m2": -1.58, "asymmetry": 0.66, "isotope": "17O", "quadrupole_coupling_size_MHz": 0.976, "highest_NQR_line_MHz": 0.273}, "O7": {"Vzz_1e21_V_per_m2": -2.08, "asymmetry": 0.6, "isotope": "17O", "quadrupole_coupling_size_MHz": 1.29, "highest_NQR_line_MHz": 0.365}, "O8": {"Vzz_1e21_V_per_m2": 13.2, "asymmetry": 0.15, "isotope": "17O", "quadrupole_coupling_size_MHz": 8.18, "highest_NQR_line_MHz": 2.44}}}, "structure": {"cell": {"a": 20.121, "b": 5.395, "c": 14.227, "beta": 128.79}, "sites": [["Bi", "8f", 0.0861, 0.0432, 0.2393], ["Bi", "8f", 0.2288, 0.0011, 0.0697], ["Cu", "8f", 0.0838, 0.458, 0.8555], ["S", "8f", 0.1367, 0.4468, 0.6072], ["O", "4e", 0, 0.2865, 0.25], ["O", "4e", 0, 0.801, 0.25], ["O", "8f", 0.0958, 0.2082, 0.547], ["O", "8f", 0.0993, 0.3479, 0.0188], ["O", "8f", 0.1246, 0.4984, 0.6988], ["O", "8f", 0.1674, 0.2778, 0.4087], ["O", "8f", 0.1708, 0.2092, 0.898], ["O", "8f", 0.2299, 0.4289, 0.6697]], "relaxed_in": "r²SCAN+U (U = 3 eV on Cu)", "starting_structure": "a calculated one from the Open Quantum Materials Database"}, "ground_state": {"method": "r²SCAN+U", "program": "dft", "energy_above_hull_meV_per_atom": 0, "magnetic_order": "antiferromagnetic"}, "notes_on_the_results": {"notes": ["By Löwdin's projections, Bi1's p orbital along the axis of Vzz holds 0.62 electrons, and the two across it 0.48 each on average; Bi2's p orbital along the axis of Vzz holds 0.57 electrons, and the two across it 0.49 each on average. These counts move charge from anions to cations, so they compare only between sites with like neighbours, and to about 0.03 electron. In our tests an imbalance of under 0.2 electron followed the gradient poorly.", "Where the asymmetry is near 1, Vzz's sign and axis say little.", "The remaining notes are on the crystal's structure and ground state.", "The electrons with a U may settle in several states, and this is the lowest that a search found in this cell."]}, "run_times": {"this_property": ["r²SCAN+U single point with electric field gradients (88 atoms, 48 k-points, spin-polarised, 800 eV cutoff): 4.9 min on 32 vCPUs (Intel Xeon).", "r²SCAN+U single point (88 atoms, 48 k-points, spin-polarised): 5.0 min on 32 vCPUs (AMD EPYC).", "Together these used 5.3 vCPU-hours."]}}